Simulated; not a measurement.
{"material": "Os(0001) on ZrO₂(001) (baddeleyite structure)", "family": "metal films on oxides and halides", "design": {"metal": "Os(0001)", "substrate": "ZrO2(001)"}, "interface": "Os(0001) on ZrO₂(001) (baddeleyite structure)", "metal_structure": "hcp", "model": "A clean film on a clean face, at 0 K. It is strained to a common cell with at least six of its atoms to a layer, and never to a smaller one or a multiple of that, even where the two lattices match, so it usually meets the face at many different sites. The work of adhesion is the work to part them, or twice the metal's surface energy if that is less. The contact angle follows from it by the Young–Dupré equation.", "method": "r²SCAN+rVV10 with PAW at 450 eV, in the DFT code. The learned potential PET-MAD searched for the face's reconstruction and the film's placing, and DFT relaxed the lowest that it found, with the ceramic's lower half held and the film's outer layers rigid. There is no dipole correction. Each material's crystal and surface energy, and an insulator's band edges, were calculated once beforehand, and aren't among this design's timed runs.", "check_against_measurements": {"summary": "The work of adhesion was compared with published wetting, mostly read at second hand (Harding 1970, Ogino 1973, Li 1992, Gladkikh 2015, and others). Nearly all is of liquid drops, whose works were divided by 0.78, the median ratio of the liquids' measured tensions to the calculated surface energies. On 46 pairs, changes were 0.73 J/m² off, against 0.84 for predicting none, but changes of substrate alone were no better than predicting none, and Fe, Co and Ni on silica came out about 1 J/m² too low. So the least change is supported only for a change of metal. A single contact angle, fitted to all pairs, does better, at 0.60. Pairs that reacted in the laboratory were left out, though some are allowed here, such as Ti on MgO. The angle was not scored, and the height and the barrier are unchecked. Three pairs that were found later, on Y₂O₃ and BaTiO₃, were missed by 0.4 to 0.6 J/m², and leave those figures nearly as they are. Only 16 of the listed crystals were compared, so the rest are unchecked, as are films of Sb, Bi and compounds.", "properties": {"work of adhesion": {"bar": "missed, with an error in a change of 0.73 J/m² where at most 0.45 was allowed, and 73% of signs right where 80% were needed", "least_change_taken_as_resolved": "0.8 J/m²"}}, "failed": {"a work of adhesion's change between two substrates": "an error in a change of 0.68 J/m², against a bar of 0.45 and 0.60 for predicting no change"}}, "work_of_adhesion_J_per_m2": 1.54, "work_to_part_J_per_m2": 1.54, "work_to_part_before_sides_relax_J_per_m2": 1.98, "work_to_part_by_PET_MAD_J_per_m2": 1.09, "given_back_as_sides_relax_J_per_m2": {"film": 0.11, "ceramic": 0.32}, "contact_angle_degrees": 125, "metal_surface_energy_J_per_m2": 3.64, "ceramic_surface_energy_mean_of_both_faces_J_per_m2": 1.85, "first_layer_above_highest_ceramic_atom_angstrom": 1.86, "first_layer_to_nearest_ceramic_atom": {"Os–O": {"least_angstrom": 2.03, "mean_angstrom": 2.58, "film_atoms": 13, "film_atoms_near_the_least": 6, "near_means_within_angstrom": 0.35}, "Os–Zr": {"least_angstrom": 2.98, "mean_angstrom": 3.23, "film_atoms": 13, "film_atoms_near_the_least": 9, "near_means_within_angstrom": 0.35}}, "in_the_top_angstrom_of_a_cell_of_the_bare_face": "2 O and 1 Zr", "area_angstrom2": 80.5, "film_principal_strains": [0.0304, -0.0687], "angle_as_laid_between_film_shortest_in_plane_bond_and_face_shortest_repeat_degrees": 8.3, "k_mesh": [4, 3, 1], "electron_barrier_with_HSE06_edges_eV": 1.69, "ceramic_HSE06_gap_on_its_mesh_eV": 5.23, "barrier_range_over_the_middle_atoms_eV": 0.49, "barrier_definition": "The bulk's HSE06 conduction edge, lined up on the electrostatic potential at the slab's middle atoms, less the slab's r²SCAN+rVV10 Fermi level. The range is the span of those atoms' line-ups. That span is between single sites of a thin, relaxed slab, and isn't the mean's error. In 173 test designs the innermost atoms alone moved the mean by at most about 0.25 eV.", "bulk_HSE06_and_r2SCAN_edges_seconds_on_16_CPUs": 103, "crystals": ["ZrO₂ is indexed in P21/c, with a = 5.131 Å, b = 5.232 Å, c = 5.290 Å, β = 99.2°, as DFT relaxed it."], "structure_relaxed_by_PET_MAD": {"cell_angstrom": [[5.131, 5.232, 0.0], [-10.261, 5.232, 0.0], [0.0, 0.0, 29.451]], "elements": ["O", "O", "O", "O", "O", "O", "Zr", "Zr", "Zr", "Zr", "Zr", "Zr", "O", "O", "O", "O", "O", "O", "O", "O", "O", "O", "O", "O", "Zr", "Zr", "Zr", "Zr", "Zr", "Zr", "O", "O", "O", "O", "O", "O", "O", "O", "O", "O", "O", "O", "Zr", "Zr", "Zr", "Zr", "Zr", "Zr", "O", "O", "O", "O", "O", "O", "O", "O", "O", "O", "O", "O", "Zr", "Zr", "Zr", "Zr", "Zr", "Zr", "O", "O", "O", "O", "O", "O", "Os", "Os", "Os", "Os", "Os", "Os", "Os", "Os", "Os", "Os", "Os", "Os", "Os", "Os", "Os", "Os", "Os", "Os", "Os", "Os", "Os", "Os", "Os", "Os", "Os", "Os", "Os", "Os", "Os", "Os", "Os", "Os", "Os", "Os", "Os", "Os", "Os", "Os", "Os", "Os", "Os", "Os", "Os", "Os", "Os", "Os", "Os", "Os", "Os", "Os", "Os", "Os"], "positions_angstrom": [[-3.629, 6.755, 5.5], [-8.759, 6.755, 5.5], [1.502, 6.755, 5.5], [-6.431, 4.196, 5.853], [3.831, 4.196, 5.853], [-1.3, 4.196, 5.853], [-4.851, 5.473, 6.418], [-9.981, 5.473, 6.418], [0.28, 5.473, 6.418], [-2.474, 8.018, 6.655], [2.656, 2.786, 6.655], [-2.474, 2.786, 6.655], [-0.965, 6.784, 7.164], [-6.096, 6.784, 7.164], [-0.965, 1.551, 7.164], [-4.058, 9.145, 7.59], [1.073, 3.913, 7.59], [-4.058, 3.913, 7.59], [-3.7, 6.456, 8.071], [-8.831, 6.456, 8.071], [1.43, 6.456, 8.071], [-6.849, 3.55, 8.598], [3.413, 3.55, 8.598], [-1.718, 3.55, 8.598], [-0.045, 7.626, 9.004], [-5.176, 7.626, 9.004], [-0.045, 2.394, 9.004], [-8.047, 4.996, 9.369], [2.214, 4.996, 9.369], [-2.917, 4.996, 9.369], [-1.259, 6.177, 9.763], [-6.39, 6.177, 9.763], [-1.259, 0.945, 9.763], [-4.507, 9.114, 10.402], [0.624, 3.881, 10.402], [-4.507, 3.881, 10.402], [-4.04, 6.567, 10.744], [1.09, 1.33, 10.739], [1.071, 6.556, 10.756], [-7.256, 4.275, 11.275], [3.007, 4.259, 11.255], [-2.146, 4.278, 11.278], [-0.508, 5.466, 11.676], [-5.623, 5.478, 11.667], [4.659, 5.44, 11.641], [-3.34, 8.081, 12.048], [1.757, 2.866, 12.046], [-3.381, 2.848, 12.04], [-1.703, 6.864, 12.577], [-6.82, 6.898, 12.513], [-1.702, 1.618, 12.472], [-4.825, 9.231, 12.95], [0.262, 4.031, 12.975], [-4.871, 4.005, 12.98], [-4.421, 6.621, 13.475], [0.705, 1.364, 13.492], [0.674, 6.616, 13.555], [-2.468, 8.882, 13.962], [2.608, 3.665, 13.904], [-2.532, 3.57, 13.907], [-0.904, 7.705, 14.46], [-5.995, 7.829, 14.327], [-0.992, 2.32, 14.355], [-8.682, 5.157, 14.705], [1.356, 5.021, 14.69], [-3.626, 5.09, 14.598], [-1.913, 6.033, 15.232], [-7.024, 6.382, 15.269], [3.079, 6.102, 15.239], [-5.139, 4.113, 15.49], [-5.185, 9.4, 15.382], [-0.068, 3.732, 15.444], [-1.074, 7.787, 17.53], [-2.178, 5.431, 17.321], [1.745, 8.192, 17.484], [-2.653, 9.747, 17.513], [-3.837, 7.35, 17.474], [0.123, 10.154, 17.424], [-5.354, 9.377, 17.407], [-6.653, 6.921, 17.332], [-6.994, 11.396, 17.35], [-8.161, 8.97, 17.499], [-4.209, 11.789, 17.467], [-9.708, 11.065, 17.462], [-10.829, 8.63, 17.407], [-1.126, 9.32, 19.637], [-2.341, 6.88, 19.583], [1.631, 9.729, 19.549], [-2.721, 11.328, 19.599], [-3.928, 8.899, 19.589], [-5.121, 6.48, 19.544], [-5.511, 10.906, 19.539], [-6.656, 8.491, 19.55], [-7.054, 12.926, 19.533], [-8.231, 10.523, 19.576], [-9.45, 8.102, 19.599], [0.453, 7.302, 19.633], [-11.03, 10.113, 19.56], [-1.024, 7.811, 21.795], [-2.208, 5.396, 21.795], [1.739, 8.213, 21.795], [-2.602, 9.823, 21.795], [-3.786, 7.408, 21.795], [0.16, 10.226, 21.795], [-5.365, 9.421, 21.795], [-6.549, 7.006, 21.795], [-6.944, 11.433, 21.795], [-8.128, 9.018, 21.795], [-4.181, 11.836, 21.795], [-9.706, 11.031, 21.795], [-10.89, 8.616, 21.795], [-1.155, 9.287, 23.951], [-2.339, 6.872, 23.951], [1.608, 9.689, 23.951], [-2.734, 11.299, 23.951], [-3.918, 8.884, 23.951], [-5.102, 6.469, 23.951], [-5.496, 10.897, 23.951], [-6.68, 8.482, 23.951], [-7.075, 12.909, 23.951], [-8.259, 10.494, 23.951], [-9.443, 8.079, 23.951], [0.424, 7.274, 23.951], [-11.022, 10.092, 23.951]]}, "structure_relaxed_by_DFT": {"cell_angstrom": [[5.131, 5.232, 0.0], [-10.261, 5.232, 0.0], [0.0, 0.0, 29.451]], "elements": ["O", "O", "O", "O", "O", "O", "Zr", "Zr", "Zr", "Zr", "Zr", "Zr", "O", "O", "O", "O", "O", "O", "O", "O", "O", "O", "O", "O", "Zr", "Zr", "Zr", "Zr", "Zr", "Zr", "O", "O", "O", "O", "O", "O", "O", "O", "O", "O", "O", "O", "Zr", "Zr", "Zr", "Zr", "Zr", "Zr", "O", "O", "O", "O", "O", "O", "O", "O", "O", "O", "O", "O", "Zr", "Zr", "Zr", "Zr", "Zr", "Zr", "O", "O", "O", "O", "O", "O", "Os", "Os", "Os", "Os", "Os", "Os", "Os", "Os", "Os", "Os", "Os", "Os", "Os", "Os", "Os", "Os", "Os", "Os", "Os", "Os", "Os", "Os", "Os", "Os", "Os", "Os", "Os", "Os", "Os", "Os", "Os", "Os", "Os", "Os", "Os", "Os", "Os", "Os", "Os", "Os", "Os", "Os", "Os", "Os", "Os", "Os", "Os", "Os", "Os", "Os", "Os", "Os"], "positions_angstrom": [[-3.629, 6.755, 5.5], [-8.759, 6.755, 5.5], [1.502, 6.755, 5.5], [-6.431, 4.196, 5.853], [3.831, 4.196, 5.853], [-1.3, 4.196, 5.853], [-4.851, 5.473, 6.418], [-9.981, 5.473, 6.418], [0.28, 5.473, 6.418], [-2.474, 8.018, 6.655], [2.656, 2.786, 6.655], [-2.474, 2.786, 6.655], [-0.965, 6.784, 7.164], [-6.096, 6.784, 7.164], [-0.965, 1.551, 7.164], [-4.058, 9.145, 7.59], [1.073, 3.913, 7.59], [-4.058, 3.913, 7.59], [-3.7, 6.456, 8.071], [-8.831, 6.456, 8.071], [1.43, 6.456, 8.071], [-6.849, 3.55, 8.598], [3.413, 3.55, 8.598], [-1.718, 3.55, 8.598], [-0.045, 7.626, 9.004], [-5.176, 7.626, 9.004], [-0.045, 2.394, 9.004], [-8.047, 4.996, 9.369], [2.214, 4.996, 9.369], [-2.917, 4.996, 9.369], [-1.259, 6.177, 9.763], [-6.39, 6.177, 9.763], [-1.259, 0.945, 9.763], [-4.507, 9.114, 10.402], [0.624, 3.881, 10.402], [-4.507, 3.881, 10.402], [-4.048, 6.568, 10.715], [1.085, 1.33, 10.708], [1.067, 6.555, 10.724], [-7.255, 4.271, 11.254], [3.009, 4.253, 11.239], [-2.146, 4.267, 11.262], [-0.501, 5.451, 11.68], [-5.626, 5.477, 11.674], [4.66, 5.436, 11.647], [-3.341, 8.075, 12.046], [1.76, 2.853, 12.046], [-3.385, 2.836, 12.043], [-1.726, 6.842, 12.534], [-6.839, 6.88, 12.49], [-1.722, 1.602, 12.442], [-4.838, 9.217, 12.927], [0.249, 4.002, 12.948], [-4.886, 4.008, 12.97], [-4.435, 6.613, 13.447], [0.694, 1.343, 13.441], [0.653, 6.584, 13.492], [-2.464, 8.875, 13.928], [2.599, 3.648, 13.895], [-2.557, 3.537, 13.896], [-0.937, 7.654, 14.436], [-5.987, 7.844, 14.324], [-0.988, 2.312, 14.33], [-8.653, 5.169, 14.679], [1.344, 5.009, 14.673], [-3.662, 5.057, 14.571], [-1.954, 5.984, 15.161], [-6.96, 6.336, 15.227], [3.066, 6.106, 15.217], [-5.067, 3.944, 15.526], [-5.168, 9.405, 15.36], [-0.158, 3.778, 15.381], [-1.044, 7.828, 17.482], [-2.143, 5.456, 17.267], [1.755, 8.23, 17.43], [-2.633, 9.784, 17.46], [-3.806, 7.383, 17.433], [0.17, 10.223, 17.376], [-5.338, 9.417, 17.384], [-6.627, 6.96, 17.29], [-6.963, 11.427, 17.316], [-8.137, 9.002, 17.437], [-4.172, 11.816, 17.404], [-9.672, 11.098, 17.423], [-10.808, 8.664, 17.364], [-1.124, 9.345, 19.579], [-2.32, 6.908, 19.494], [1.642, 9.747, 19.493], [-2.722, 11.351, 19.548], [-3.888, 8.929, 19.519], [-5.082, 6.516, 19.51], [-5.474, 10.947, 19.5], [-6.662, 8.518, 19.507], [-7.054, 12.952, 19.467], [-8.232, 10.536, 19.522], [-9.411, 8.128, 19.53], [0.468, 7.324, 19.567], [-10.996, 10.141, 19.518], [-1.01, 7.826, 21.696], [-2.194, 5.411, 21.696], [1.752, 8.228, 21.696], [-2.589, 9.838, 21.696], [-3.773, 7.424, 21.696], [0.174, 10.241, 21.696], [-5.352, 9.436, 21.696], [-6.536, 7.021, 21.696], [-6.93, 11.448, 21.696], [-8.114, 9.034, 21.696], [-4.168, 11.851, 21.696], [-9.693, 11.046, 21.696], [-10.877, 8.631, 21.696], [-1.142, 9.302, 23.851], [-2.326, 6.887, 23.851], [1.621, 9.704, 23.851], [-2.72, 11.314, 23.851], [-3.904, 8.899, 23.851], [-5.088, 6.484, 23.851], [-5.483, 10.912, 23.851], [-6.667, 8.497, 23.851], [-7.062, 12.924, 23.851], [-8.246, 10.509, 23.851], [-9.43, 8.094, 23.851], [0.437, 7.289, 23.851], [-11.008, 10.107, 23.851]]}, "run_times": ["search of a film's placings with PET-MAD (124 atoms): 121 s on 16 vCPUs (AMD EPYC).", "r²SCAN+rVV10 relaxation of a slab, 5 runs (52 to 124 atoms): 40 to 530 s each on 16 vCPUs (AMD EPYC, Intel Xeon).", "r²SCAN+rVV10 levels of a slab (124 atoms): 131 s on 16 vCPUs (AMD EPYC)."]}